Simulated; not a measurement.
{"formula": "MoRh4Zn3", "space_group": "P4/mmm", "property": "Bader charges", "method": {"name": "r²SCAN, with Bader's analysis of the density", "program": "our DFT code", "known_error": "In our tests on over 100 crystals, our DFT code's and VASP's mean charges of an element differed by 0.01 e in the median, and by about 0.3 e at most, in perchlorates, where our DFT code's match a calculation with all the electrons."}, "notes": ["Sites are numbered by element in the order of the structure's list, and are given only where an element's atoms differ by 0.05 e or more.", "A Bader charge is not an oxidation state: in a salt it's usually smaller, and in an alloy it also counts how the atoms share the space.", "Our own script averages the atoms' charges, and gives any maximum of the density on a bond between two like atoms of a non-metal or metalloid to those atoms.", "Electrons between the atoms, as in an electride, count as an atom's unless the density has a maximum there."], "structure": {"cell": {"a": 4.206, "c": 6.19}, "sites": [["Mo", "1a", 0, 0, 0], ["Rh", "4i", 0, 0.5, 0.2507], ["Zn", "1b", 0, 0, 0.5], ["Zn", "1c", 0.5, 0.5, 0], ["Zn", "1d", 0.5, 0.5, 0.5]], "relaxed_in": "r²SCAN", "starting_structure": "a calculated one from the Alexandria database"}, "values": {"mean_charges_e": {"Mo": 1.01, "Rh": -0.57, "Zn": 0.42}, "charges_of_unlike_sites_e": {"Zn1": 0.4, "Zn2": 0.42, "Zn3": 0.45}, "mean_basin_volumes_Å3": {"Mo": 12.8, "Rh": 16.2, "Zn": 10.7}}, "ground_state": {"method": "r²SCAN", "program": "our DFT code", "energy_above_hull_meV_per_atom": 16, "magnetic_order": "none"}, "run_times": {"this_property": ["Our DFT code, r²SCAN single point with Bader charges (8 atoms, 810 k-points): 28 s on 4 vCPUs (AMD EPYC)."]}}